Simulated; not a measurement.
{"material": "Cu(001) on TiSi-ended Ti₅Si₃(0001) (Mn₅Si₃ structure)", "family": "metal films on silicides and a germanide", "design": {"metal": "Cu(001)", "substrate": "Ti5Si3(0001):TiSi"}, "interface": "Cu(001) on TiSi-ended Ti₅Si₃(0001) (Mn₅Si₃ structure)", "metal_structure": "fcc", "model": "A clean film on a clean face, at 0 K. It is strained to a common cell with at least six of its atoms to a layer, and never to a smaller one or a multiple of that, even where the two lattices match, so it usually meets the face at many different sites. The work of adhesion is the work to part them, or twice the metal's surface energy if that is less. The contact angle follows from it by the Young–Dupré equation.", "method": "r²SCAN+rVV10 with PAW at 450 eV, in the DFT code. The learned potential PET-MAD searched for the face's reconstruction and the film's placing, and DFT relaxed the lowest that it found, with the ceramic's lower half held and the film's outer layers rigid. There is no dipole correction. Each material's crystal and surface energy, and an insulator's band edges, were calculated once beforehand, and aren't among this design's timed runs.", "check_against_measurements": {"summary": "No measurement of wetting was found for these crystals, so the values are unchecked. On insulating oxides and halides, the same method's changes were 0.73 J/m² off, against 0.84 for predicting none.", "properties": {}}, "warnings": ["This face's ending names its highest atoms, or an ionic crystal's highest cation, which needn't make up its whole outer plane."], "work_of_adhesion_J_per_m2": 3.18, "work_to_part_J_per_m2": 3.18, "work_to_part_before_sides_relax_J_per_m2": 3.58, "work_to_part_by_PET_MAD_J_per_m2": 2.7, "given_back_as_sides_relax_J_per_m2": {"film": 0.25, "ceramic": 0.15}, "contact_angle_degrees": 55, "metal_surface_energy_J_per_m2": 2.02, "ceramic_surface_energy_mean_of_both_faces_J_per_m2": 2.35, "first_layer_above_highest_ceramic_atom_angstrom": 1.68, "first_layer_to_nearest_ceramic_atom": {"Cu–Ti": {"least_angstrom": 2.5, "mean_angstrom": 2.64, "film_atoms": 15, "film_atoms_near_the_least": 14, "near_means_within_angstrom": 0.35}, "Cu–Si": {"least_angstrom": 2.27, "mean_angstrom": 2.44, "film_atoms": 15, "film_atoms_near_the_least": 15, "near_means_within_angstrom": 0.35}}, "in_the_top_angstrom_of_a_cell_of_the_bare_face": "3 Si and 3 Ti", "area_angstrom2": 95.7, "film_principal_strains": [0.0225, -0.0161], "angle_as_laid_between_film_shortest_in_plane_bond_and_face_shortest_repeat_degrees": 0.0, "k_mesh": [4, 2, 1], "crystals": ["Ti₅Si₃ is indexed in P63/mcm, with a = 7.432 Å, c = 5.100 Å, as DFT relaxed it. It started from the Crystallography Open Database's entry 1541130, which PET-MAD relaxed first."], "structure_relaxed_by_PET_MAD": {"cell_angstrom": [[-3.716, -6.436, 0.0], [11.148, -6.436, 0.0], [0.0, 0.0, 27.303]], "elements": ["Ti", "Ti", "Ti", "Ti", "Ti", "Ti", "Si", "Si", "Si", "Si", "Si", "Si", "Ti", "Ti", "Ti", "Ti", "Ti", "Ti", "Ti", "Ti", "Ti", "Ti", "Si", "Si", "Si", "Si", "Si", "Si", "Ti", "Ti", "Ti", "Ti", "Ti", "Ti", "Ti", "Ti", "Ti", "Ti", "Si", "Si", "Si", "Si", "Si", "Si", "Ti", "Ti", "Ti", "Ti", "Ti", "Ti", "Ti", "Ti", "Ti", "Ti", "Si", "Si", "Si", "Si", "Si", "Si", "Ti", "Ti", "Ti", "Ti", "Cu", "Cu", "Cu", "Cu", "Cu", "Cu", "Cu", "Cu", "Cu", "Cu", "Cu", "Cu", "Cu", "Cu", "Cu", "Cu", "Cu", "Cu", "Cu", "Cu", "Cu", "Cu", "Cu", "Cu", "Cu", "Cu", "Cu", "Cu", "Cu", "Cu", "Cu", "Cu", "Cu", "Cu", "Cu", "Cu", "Cu", "Cu", "Cu", "Cu", "Cu", "Cu", "Cu", "Cu", "Cu", "Cu", "Cu", "Cu", "Cu", "Cu", "Cu", "Cu", "Cu", "Cu", "Cu", "Cu", "Cu", "Cu", "Cu", "Cu"], "positions_angstrom": [[5.424, -6.36, 14.234], [-1.952, -6.47, 14.287], [6.538, -11.504, 14.241], [2.874, -4.706, 14.326], [-1.079, -1.616, 14.279], [3.014, -7.89, 14.239], [8.068, -6.488, 14.321], [0.971, -6.396, 14.638], [5.335, -8.989, 14.584], [1.321, -2.543, 14.352], [-2.335, -3.926, 14.393], [5.329, -3.748, 14.388], [7.393, -8.639, 13.167], [0.003, -8.457, 13.42], [7.527, -4.236, 13.32], [-0.036, -4.384, 13.327], [9.294, -6.474, 11.861], [1.876, -6.396, 11.94], [4.68, -8.062, 11.886], [0.874, -1.56, 11.876], [-2.795, -4.859, 11.857], [4.634, -4.812, 11.901], [6.651, -6.418, 11.887], [-0.796, -6.445, 11.862], [5.968, -10.385, 11.831], [2.236, -3.839, 11.943], [-1.48, -2.579, 11.864], [2.262, -8.948, 11.942], [7.414, -4.278, 10.607], [0.013, -4.296, 10.61], [7.421, -8.585, 10.578], [3.729, -2.144, 10.631], [5.573, -6.436, 9.332], [-1.859, -6.436, 9.332], [6.503, -11.264, 9.332], [2.787, -4.828, 9.332], [-0.929, -1.608, 9.332], [2.787, -8.044, 9.332], [8.233, -6.436, 9.332], [0.801, -6.436, 9.332], [5.173, -8.96, 9.332], [1.457, -2.524, 9.332], [-2.259, -3.912, 9.332], [5.173, -3.912, 9.332], [7.432, -8.581, 8.001], [-0.0, -8.581, 8.001], [7.432, -4.291, 8.001], [0.001, -4.291, 8.001], [9.273, -6.436, 6.938], [1.842, -6.436, 6.938], [4.653, -8.059, 6.937], [0.937, -1.623, 6.937], [-2.778, -4.812, 6.937], [4.653, -4.812, 6.937], [6.639, -6.436, 6.653], [-0.793, -6.436, 6.653], [5.971, -10.341, 6.653], [2.255, -3.905, 6.653], [-1.462, -2.532, 6.656], [2.254, -8.968, 6.656], [3.715, -10.726, 5.5], [-0.001, -4.29, 5.5], [7.432, -8.581, 5.5], [0.0, -8.581, 5.5], [7.697, -14.077, 16.349], [5.394, -12.864, 16.394], [3.009, -11.82, 16.257], [0.671, -10.654, 16.442], [9.882, -15.475, 16.357], [8.367, -11.718, 16.399], [6.136, -10.459, 16.512], [3.734, -9.493, 16.267], [1.386, -8.304, 16.22], [10.599, -13.13, 16.458], [6.181, -16.156, 16.387], [3.85, -14.883, 15.913], [1.489, -13.908, 16.486], [-0.748, -12.708, 16.354], [8.322, -17.468, 16.234], [7.901, -15.856, 18.173], [5.676, -14.555, 18.17], [3.421, -13.397, 18.129], [1.14, -12.171, 18.219], [-1.103, -10.796, 18.171], [9.09, -13.679, 18.275], [6.862, -12.37, 18.24], [4.526, -11.174, 18.207], [2.293, -9.951, 18.196], [0.118, -8.614, 18.287], [10.24, -11.469, 18.199], [8.006, -10.122, 18.192], [5.752, -8.974, 18.318], [3.456, -7.808, 18.214], [1.283, -6.434, 18.191], [7.299, -14.158, 20.022], [5.07, -12.87, 20.022], [2.84, -11.583, 20.022], [0.611, -10.296, 20.022], [9.529, -15.445, 20.022], [8.538, -12.012, 20.022], [6.308, -10.725, 20.022], [4.079, -9.438, 20.022], [1.849, -8.15, 20.022], [10.767, -13.299, 20.022], [6.061, -16.303, 20.022], [3.831, -15.016, 20.022], [1.602, -13.728, 20.022], [-0.628, -12.441, 20.022], [8.29, -17.59, 20.022], [7.795, -15.874, 21.803], [5.565, -14.587, 21.803], [3.336, -13.3, 21.803], [1.106, -12.012, 21.803], [-1.124, -10.725, 21.803], [9.033, -13.728, 21.803], [6.804, -12.441, 21.803], [4.574, -11.154, 21.803], [2.345, -9.867, 21.803], [0.115, -8.58, 21.803], [10.272, -11.583, 21.803], [8.042, -10.296, 21.803], [5.813, -9.009, 21.803], [3.583, -7.722, 21.803], [1.354, -6.434, 21.803]]}, "structure_relaxed_by_DFT": {"cell_angstrom": [[-3.716, -6.436, 0.0], [11.148, -6.436, 0.0], [0.0, 0.0, 27.303]], "elements": ["Ti", "Ti", "Ti", "Ti", "Ti", "Ti", "Si", "Si", "Si", "Si", "Si", "Si", "Ti", "Ti", "Ti", "Ti", "Ti", "Ti", "Ti", "Ti", "Ti", "Ti", "Si", "Si", "Si", "Si", "Si", "Si", "Ti", "Ti", "Ti", "Ti", "Ti", "Ti", "Ti", "Ti", "Ti", "Ti", "Si", "Si", "Si", "Si", "Si", "Si", "Ti", "Ti", "Ti", "Ti", "Ti", "Ti", "Ti", "Ti", "Ti", "Ti", "Si", "Si", "Si", "Si", "Si", "Si", "Ti", "Ti", "Ti", "Ti", "Cu", "Cu", "Cu", "Cu", "Cu", "Cu", "Cu", "Cu", "Cu", "Cu", "Cu", "Cu", "Cu", "Cu", "Cu", "Cu", "Cu", "Cu", "Cu", "Cu", "Cu", "Cu", "Cu", "Cu", "Cu", "Cu", "Cu", "Cu", "Cu", "Cu", "Cu", "Cu", "Cu", "Cu", "Cu", "Cu", "Cu", "Cu", "Cu", "Cu", "Cu", "Cu", "Cu", "Cu", "Cu", "Cu", "Cu", "Cu", "Cu", "Cu", "Cu", "Cu", "Cu", "Cu", "Cu", "Cu", "Cu", "Cu", "Cu", "Cu"], "positions_angstrom": [[5.408, -6.347, 14.203], [-1.884, -6.464, 14.28], [6.502, -11.479, 14.224], [2.872, -4.652, 14.316], [-1.105, -1.643, 14.255], [3.026, -7.884, 14.192], [8.056, -6.492, 14.306], [0.98, -6.392, 14.623], [5.336, -8.98, 14.585], [1.306, -2.527, 14.36], [-2.34, -3.946, 14.378], [5.337, -3.728, 14.403], [7.392, -8.65, 13.157], [-0.004, -8.452, 13.373], [7.529, -4.229, 13.307], [-0.027, -4.368, 13.299], [9.299, -6.474, 11.836], [1.874, -6.395, 11.922], [4.685, -8.062, 11.856], [0.886, -1.577, 11.854], [-2.8, -4.86, 11.838], [4.644, -4.796, 11.893], [6.665, -6.415, 11.895], [-0.791, -6.441, 11.843], [5.966, -10.38, 11.817], [2.241, -3.84, 11.921], [-1.483, -2.579, 11.842], [2.266, -8.948, 11.925], [7.417, -4.278, 10.6], [0.014, -4.297, 10.602], [7.419, -8.582, 10.572], [3.734, -2.141, 10.62], [5.573, -6.436, 9.332], [-1.859, -6.436, 9.332], [6.503, -11.264, 9.332], [2.787, -4.828, 9.332], [-0.929, -1.608, 9.332], [2.787, -8.044, 9.332], [8.233, -6.436, 9.332], [0.801, -6.436, 9.332], [5.173, -8.96, 9.332], [1.457, -2.524, 9.332], [-2.259, -3.912, 9.332], [5.173, -3.912, 9.332], [7.432, -8.581, 8.001], [-0.0, -8.581, 8.001], [7.432, -4.291, 8.001], [0.001, -4.291, 8.001], [9.273, -6.436, 6.938], [1.842, -6.436, 6.938], [4.653, -8.059, 6.937], [0.937, -1.623, 6.937], [-2.778, -4.812, 6.937], [4.653, -4.812, 6.937], [6.639, -6.436, 6.653], [-0.793, -6.436, 6.653], [5.971, -10.341, 6.653], [2.255, -3.905, 6.653], [-1.462, -2.532, 6.656], [2.254, -8.968, 6.656], [3.715, -10.726, 5.5], [-0.001, -4.29, 5.5], [7.432, -8.581, 5.5], [0.0, -8.581, 5.5], [7.684, -14.127, 16.323], [5.419, -12.872, 16.357], [3.019, -11.81, 16.209], [0.678, -10.684, 16.426], [9.908, -15.472, 16.306], [8.326, -11.768, 16.369], [6.131, -10.455, 16.486], [3.724, -9.473, 16.242], [1.401, -8.325, 16.173], [10.637, -13.126, 16.45], [6.137, -16.189, 16.369], [3.864, -14.897, 15.902], [1.49, -13.881, 16.452], [-0.756, -12.714, 16.316], [8.316, -17.435, 16.193], [7.878, -15.863, 18.136], [5.652, -14.572, 18.121], [3.412, -13.391, 18.079], [1.145, -12.166, 18.192], [-1.113, -10.786, 18.117], [9.087, -13.693, 18.218], [6.844, -12.389, 18.209], [4.527, -11.171, 18.16], [2.296, -9.946, 18.158], [0.122, -8.609, 18.236], [10.229, -11.484, 18.162], [7.992, -10.149, 18.158], [5.748, -8.97, 18.267], [3.456, -7.808, 18.162], [1.298, -6.429, 18.154], [7.294, -14.161, 19.957], [5.065, -12.874, 19.957], [2.835, -11.587, 19.957], [0.606, -10.299, 19.957], [9.524, -15.448, 19.957], [8.533, -12.016, 19.957], [6.304, -10.728, 19.957], [4.074, -9.441, 19.957], [1.844, -8.154, 19.957], [10.763, -13.303, 19.957], [6.056, -16.306, 19.957], [3.826, -15.019, 19.957], [1.597, -13.732, 19.957], [-0.633, -12.445, 19.957], [8.285, -17.594, 19.957], [7.79, -15.877, 21.737], [5.56, -14.59, 21.737], [3.331, -13.303, 21.737], [1.101, -12.016, 21.737], [-1.128, -10.728, 21.737], [9.029, -13.732, 21.737], [6.799, -12.445, 21.737], [4.57, -11.158, 21.737], [2.34, -9.87, 21.737], [0.11, -8.583, 21.737], [10.267, -11.587, 21.737], [8.038, -10.299, 21.737], [5.808, -9.012, 21.737], [3.579, -7.725, 21.737], [1.349, -6.438, 21.737]]}, "run_times": ["search of a film's placings with PET-MAD (124 atoms): 125 s on 16 vCPUs (AMD EPYC).", "r²SCAN+rVV10 relaxation of a slab, 5 runs (60 to 124 atoms): 52 to 1,023 s each on 16 vCPUs (AMD EPYC, Intel Xeon)."]}